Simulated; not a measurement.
{"formula": "Cu3TaTe4", "space_group": "P-43m", "property": "point defect", "of": {"defect": "Ta on Cu's site"}, "method": {"name": "HSE06 supercell at one k-point, with the atoms held where r²SCAN+rVV10 left them after a search in PBEsol, and corrected for its size", "program": "VASP 6.6.1, with our DFT code for the band gap and the permittivities, and pydefect 0.10.1 for the correction", "known_error": "This sort of defect wasn't checked systematically, but donors' levels deeper than 0.1 eV were 0.3 eV from measured ones on average, and anion vacancies' 0.5 eV."}, "notes": ["Charges from +4 to −2 were calculated, in a supercell of 48 atoms whose images lie 10.2 Å apart. There, at one mean-value k-point, away from Γ, VASP relaxed 25 defect structures with PBEsol, and then, with r²SCAN+rVV10, the best at each charge that the defect held. A relaxation stops, often at its first step in the second functional, once it is predicted to gain under 4 meV more in the first or 8 meV in the second, and that gain is counted. One that runs out of steps may have up to 50 meV left. The size correction (after Kumagai and Oba) uses a static permittivity of 9.2.", "Where Ta has a partly filled d or f shell, its levels are less sure, since its structures and spins come from semilocal functionals, and a hybrid too can misplace such a shell.", "Only the nearest neighbours are listed, so longer bonds may be left out.", "The remaining notes are on the crystal's structure and ground state.", "r²SCAN+rVV10 puts Cu's and Ag's filled d levels too high, so such a compound's gap is typically 0.6 to 1.1 eV too narrow, and can close."], "caution": "Some of these results are doubtful; see the notes after them.", "values": {"host_band_gap_eV": 1.72, "stable_charges": [1, 0, -1], "transition_levels": [{"charges": "+1/0", "above_valence_band_eV": 0.63, "below_conduction_band_eV": 1.09}, {"charges": "0/-1", "above_valence_band_eV": 1.46, "below_conduction_band_eV": 0.26}]}, "structure": {"cell": {"a": 5.903}, "sites": [["Cu", "3c", 0, 0.5, 0.5], ["Ta", "1b", 0.5, 0.5, 0.5], ["Te", "4e", 0.2409, 0.2409, 0.2409]], "relaxed_in": "r²SCAN+rVV10", "starting_structure": "a calculated one from the Materials Project"}, "ground_state": {"method": "r²SCAN+rVV10", "program": "our DFT code", "energy_above_hull_meV_per_atom": 0, "magnetic_order": "none"}, "notes_on_the_results": {"notes": ["VASP then ran HSE06 on five of the defect's structures and on the perfect cell, with the atoms held. Those are the states that were stable in r²SCAN or might become so, with any other spin that lay lowest in PBEsol but that neither of the two could hold, and the hybrid hasn't tested any other charge. The valence-band top is the perfect cell's highest level, moved by r²SCAN's step from its k-point to the true top, and the gap of 1.7 eV is HSE06's by our DFT code. These values leave out spin–orbit coupling, which narrows the ground state's gap by 0.09 eV.", "As the Fermi level rises through the gap, the defect's charge goes from +1 to 0, then −1. (+1/0) lies 0.63 eV above the valence-band top and 1.09 eV below the conduction-band bottom. (0/−1) lies 1.46 eV above the valence-band top and 0.26 eV below the conduction-band bottom.", "Counting from the valence-band top, the study from r²SCAN+rVV10's energies, in the same gap, has (+2/+1) at 0.09 eV; (+1/0) at 0.79 eV; (0/−1) at 1.40 eV.", "At a charge of +1, with one unpaired electron and 81% of the atoms' spin on three Ta, it has 4 Te at 2.70 Å and 2 Ta at 2.95 Å, where Cu had 4 Te at 2.59 Å and 2 Ta at 2.95 Å. At a charge of 0, it has 4 Te at 2.69 Å and 2 Ta at 2.98 Å, where Cu had 4 Te at 2.59 Å and 2 Ta at 2.95 Å. At a charge of −1, with one unpaired electron and 63% of the atoms' spin on one Ta, it has 4 Te at 2.69 Å and 2 Ta at 2.99 Å, where Cu had 4 Te at 2.59 Å and 2 Ta at 2.95 Å.", "In r²SCAN another spin lay about as low at a charge of 0. The hybrid may not have been run with that spin, so such a charge may be more stable than it seems here."]}, "run_times": {"this_property": ["Our DFT code, r²SCAN single point, 2 runs (8 atoms): 6 s (54 k-points) and 14 s (256 k-points) on 4 vCPUs.", "Our DFT code, r²SCAN single point with band energies, 3 runs (8 atoms): from 7 s (5×5×5 k-mesh, bands at 4 k-points) to 19 s (54 k-points, bands at 29 k-points) on 4 vCPUs, summing to 38 s.", "Our DFT code, HSE06 single point with band energies (8 atoms, 5×5×5 k-mesh, bands at 6 k-points): 1.9 min on 16 vCPUs (Intel Xeon).", "Our DFT code, r²SCAN DFPT Γ-point phonons, permittivity and Born charges with their ground state (8 atoms, 5×5×5 k-mesh, further k-points of its own for the field's response): 22 s on 16 vCPUs (AMD EPYC).", "pydefect, finite-size charge corrections, 27 runs: 2 to 3 s each on 4 vCPUs, summing to 58 s.", "Its runs, timed or not, include those on the perfect crystal, and the semilocal search for the defect's structures."]}}